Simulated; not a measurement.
{"formula": "Na2Mg2O3", "space_group": "P2_1/c", "property": "orbital make-up of the electronic states", "method": {"name": "r²SCAN, with Löwdin's projections of the states", "program": "our DFT code", "known_error": "In our tests on 61 crystals, our DFT code and VASP agreed within 0.05 eV on a centre and 1 point on a share nine times in ten, but another choice of orbitals often changes a share by 10 to 60% of itself, and typically moves a centre by 0.1 eV, or by 0.3 for an early metal's d and 0.7 for a metal's p."}, "notes": ["Our DFT code projects the states on free atoms' orbitals, made orthogonal by Löwdin's method, and our own script averages over energy, so counts and shares are approximate.", "A shell's centre is the mean energy of the middle 80% of its filled states, over all its element's atoms, and its marks are the means around their 10% and 90% points. Its count includes its share of the bonds, so a formally empty shell has one too.", "What a shell has below the lowest energy that is counted, as in the 2s bands of N, O and F, is left out, so its count can be short.", "Energies are from the valence-band top, and states are counted down to −12 eV. A shell may have gaps between its marks, so its centre is a mean and needn't be a level. Weight in a distant band can pull a mark far out, and the centre too.", "The shares of the highest filled and the lowest empty state are means over any states that are degenerate with them. Those within 0.3 eV can differ, since a flatter band nearby can outweigh that state.", "The remaining notes are on the crystal's structure and ground state.", "The gap in r²SCAN is typically 20 to 30% too narrow, by our tests."], "caution": "Some of these results are doubtful; see the notes after them.", "values": {"filled_shells": {"O 2p": {"electrons_per_atom": 5.5, "centre_eV": -1.13, "lower_mark_eV": -2.5, "upper_mark_eV": -0.2}}, "shares_within_0.3_eV_of_the_valence_band_top_percent": {"O 2p": 97, "the rest": 3}, "shares_within_0.3_eV_of_the_conduction_band_bottom_percent": {"O 2p": 4, "the rest": 96}, "shares_of_the_highest_filled_state_percent": {"O 2p": 98, "the rest": 2}, "shares_of_the_lowest_empty_state_percent": {"the rest": 100}}, "structure": {"cell": {"a": 5.798, "b": 5.978, "c": 5.843, "beta": 117.41}, "sites": [["Na", "4e", 0.1449, 0.1511, 0.4154], ["Mg", "4e", 0.3377, 0.6173, 0.5734], ["O", "2a", 0, 0, 0], ["O", "4e", 0.3753, 0.5988, 0.2489]], "relaxed_in": "r²SCAN", "starting_structure": "a calculated one, made by putting other elements into a structure from the Materials Project or the Crystallography Open Database and relaxing it with the learned potential PET-OMat"}, "ground_state": {"method": "r²SCAN", "program": "our DFT code", "energy_above_hull_meV_per_atom": 45, "magnetic_order": "none"}, "notes_on_the_results": {"notes": ["The rest of the states lies in shells that aren't named, such as most elements' outer s, or in no orbital, as between the atoms. At the conduction-band bottom it is so large that the named shells are a poor description. Most metals' empty p shells aren't projected on, so their neighbours' counts and shares take in part of that weight."]}, "run_times": {"this_property": ["Our DFT code, r²SCAN single point with density of states (14 atoms, 5×5×5 k-mesh, 1,210-point k-mesh for the density of states): 20 s on 16 vCPUs (Intel Xeon)."]}}